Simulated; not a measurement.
{"material": "amorphous SiO₂/largely crystalline HfO₂ with an oxide layer of 50% Bi and 50% Ca", "family": "dipole layers between amorphous silica and largely crystalline hafnia", "design": {"dopant": "Ca", "codopant": "Bi", "share": 50}, "added_cations_1e14_per_cm2": {"Bi": 3.63, "Ca": 3.63}, "method": "Learned potentials made this structure. NEP89 quenched the two films, and PET-MAD relaxed them, and then, with every mass set to 25 u, melted the middle of the stack at 5000 K, held it at 3200 K for 4.5 ps, cooled it to 1400 K in 9 ps and then to 100 K, and relaxed it. r²SCAN at 500 eV (PAW, Γ point, dipole correction) then relaxed it for up to 12 steps, towards 0.12 eV/Å. Atoms tagged 0 stayed where the potentials put them, and those tagged 2 moved as one body. The undoped stacks' and crystalline oxides' values were calculated beforehand in the DFT code, with the same PAW files. A threshold shift is the vacuum step of a blank, which is the same stack with a layer of HfO₂, less this stack's.", "check_against_measurements": "This method missed its check: for six elements, differences between mean shifts were 0.32 V off, where 0.25 was allowed and predicting no change gives 0.44. That supports a large change's direction, and not its size. The other quantities are unchecked. No measured shift was compared for Bi. No measured shift was compared for Ca.", "limits": "There is no silicon channel, gate metal or fixed charge, and the layer was put at the interface by hand. The potentials have no explicit long-range electrostatics. PET-MAD's energies favour large dipoles more than r²SCAN's do, so it probably exaggerates differences between layers. The slab's free faces can set its gap. The melt's height is fixed by an assumed volume for each oxide, which the added thickness mostly repeats.", "note": "This is one small glass. Its step scatters from glass to glass by 0.6 to 1.2 V, depending on the layer, so only the mean of many is a prediction. A state's shares are as the DFT code divides it among the atoms, and another division would give other shares.", "zero_of_the_shifts": "The blank only adds HfO₂ to HfO₂, which should shift nothing, yet its vacuum step lies 0.26 ± 0.05 V from that of the stack with no layer, for an unknown cause. So the zero of these shifts is unsure by about that much, and those from the blank were mostly more negative than the measured ones.", "threshold_shift_of_all_cells_V": {"mean": -0.897, "standard_error": 0.081, "cells": 127, "mean_from_the_stack_with_no_layer": -0.626}, "r2SCAN": {"vacuum_step_hafnia_less_silica_eV": -0.685, "slab_gap_eV": 3.416, "highest_filled_state_shares": {"Si": 0.03, "O": 0.88, "Hf": 0.01, "Ca": 0.0, "Bi": 0.08}, "lowest_empty_state_shares": {"Si": 0.03, "O": 0.46, "Hf": 0.01, "Ca": 0.01, "Bi": 0.48}, "threshold_shift_V": -0.276, "largest_force_left_eV_per_angstrom": 0.099, "dopants": {"Bi": {"effective_coordination_number": 3.77, "oxygen_bond_angstrom": 2.208, "share_of_its_oxygens_on_Si": 0.67, "share_of_its_oxygens_on_Hf": 0.27}, "Ca": {"effective_coordination_number": 4.71, "oxygen_bond_angstrom": 2.328, "share_of_its_oxygens_on_Si": 0.89, "share_of_its_oxygens_on_Hf": 0.26}}, "Si_O_Si_bridges": 38, "oxygens_on_one_Si": 21, "O_O_bonds": 0}, "structure_from_the_learned_potentials": {"cell_angstrom": [10.5, 10.5, 29.0], "elements": "Si O Si O O Si Si O Si O O O O Si O Si O O O O Si O Si O O Si Si Si O O O O Si O O Si O O O Si O O O Si O Si O O O O O O O Si Si O O O O O O O Si Si Si O Si O O Si O O Hf Hf Hf Hf Hf O O O Hf Hf O Hf Hf O O O O O O Hf O O O O O O Hf Hf O Hf O O O O O O Hf O O O Hf O Hf O Hf Hf O O O O O Hf O Hf O O O O O Hf Hf O Hf Hf O O O O O O O O O Ca O O O O Bi Bi O O Ca O O Ca O Bi Ca Bi", "tags": "111100101001000000000101111000010101001010100010101100110001111111110011222122222111221121121212111112121112121222121121221212121221122121112122111111111111111111", "positions_angstrom": [[7.292, 4.806, 9.039], [5.268, 2.586, 11.918], [0.411, 2.773, 16.478], [0.112, 3.62, 10.801], [0.617, 8.298, 5.744], [5.634, 7.336, 8.424], [5.87, 4.119, 11.681], [6.863, 6.361, 8.874], [9.685, 7.578, 14.391], [8.092, 10.269, 7.82], [0.619, 5.64, 5.879], [5.067, 8.141, 9.669], [3.835, 1.949, 5.253], [0.667, 4.243, 6.709], [4.625, 6.351, 7.598], [8.202, 0.136, 6.225], [4.425, 3.103, 7.495], [7.179, 9.641, 5.413], [0.771, 4.534, 8.308], [8.822, 2.155, 8.454], [4.677, 1.736, 8.333], [6.294, 4.11, 10.068], [8.435, 2.931, 7.087], [1.664, 8.648, 10.014], [4.644, 5.231, 11.849], [10.145, 1.39, 14.472], [4.513, 1.266, 11.306], [1.352, 7.004, 6.339], [7.817, 1.752, 6.102], [5.42, 7.312, 5.252], [9.778, 3.491, 6.387], [9.655, 9.051, 10.143], [3.579, 0.453, 5.896], [0.493, 8.607, 14.567], [2.006, 3.444, 6.277], [5.508, 8.798, 11.079], [9.753, 10.49, 5.745], [1.272, 7.04, 7.973], [2.557, 6.666, 12.979], [5.799, 8.831, 5.818], [7.056, 8.485, 11.366], [2.869, 7.014, 5.791], [5.401, 10.406, 11.161], [7.788, 0.97, 8.868], [6.238, 1.427, 8.657], [0.658, 9.84, 6.241], [8.821, 5.007, 9.568], [2.009, 0.063, 5.687], [0.381, 6.236, 10.22], [0.725, 9.852, 7.85], [7.968, 0.758, 10.417], [9.143, 7.862, 12.894], [3.978, 0.544, 7.474], [3.627, 3.347, 6.099], [3.642, 6.514, 11.821], [0.758, 0.641, 10.204], [5.976, 8.555, 7.411], [4.214, 4.76, 5.5], [7.401, 4.099, 7.61], [9.594, 3.057, 17.465], [8.608, 7.849, 15.598], [3.972, 1.755, 9.812], [5.599, 5.493, 16.392], [1.648, 7.081, 9.578], [10.437, 4.717, 9.705], [1.526, 3.947, 16.218], [0.511, 9.728, 9.493], [6.911, 4.481, 16.114], [4.566, 9.791, 5.335], [4.319, 6.324, 5.995], [3.241, 0.747, 12.154], [2.967, 6.458, 10.288], [6.915, 4.275, 22.216], [9.503, 2.522, 23.315], [4.252, 9.524, 23.308], [7.802, 4.262, 18.108], [9.505, 9.522, 23.312], [8.356, 0.775, 23.74], [5.506, 6.023, 21.732], [2.784, 6.024, 21.927], [1.669, 4.275, 22.219], [2.604, 4.236, 18.009], [1.387, 2.3, 17.97], [10.473, 2.512, 19.571], [9.502, 6.021, 23.314], [5.546, 4.278, 23.691], [4.114, 4.818, 16.665], [9.211, 4.164, 19.748], [0.296, 7.777, 23.681], [2.906, 9.986, 15.104], [0.596, 1.116, 15.861], [1.669, 7.775, 22.211], [9.462, 7.868, 19.51], [8.354, 4.275, 23.743], [1.481, 0.832, 20.132], [0.295, 4.27, 23.689], [1.41, 7.742, 20.084], [4.297, 0.692, 20.117], [0.109, 9.601, 19.507], [8.515, 7.912, 17.598], [1.879, 9.64, 18.245], [6.918, 7.77, 22.213], [10.176, 6.047, 14.525], [2.782, 2.527, 21.931], [6.294, 5.937, 17.907], [4.521, 10.349, 17.809], [8.981, 5.95, 17.935], [0.257, 2.517, 21.733], [2.965, 0.886, 18.713], [8.036, 6.021, 21.921], [6.678, 7.807, 20.123], [5.503, 2.533, 21.732], [6.919, 0.775, 22.213], [2.782, 9.525, 21.919], [5.622, 2.345, 19.641], [5.545, 0.776, 23.68], [1.31, 9.448, 16.183], [5.684, 9.612, 19.509], [8.356, 7.768, 23.74], [9.542, 0.752, 19.388], [8.031, 2.526, 21.926], [3.105, 7.778, 23.738], [6.448, 4.307, 19.94], [4.252, 2.526, 23.317], [6.798, 0.746, 20.102], [1.666, 0.774, 22.213], [3.585, 5.689, 19.121], [3.105, 0.773, 23.738], [10.026, 9.237, 17.42], [0.254, 9.526, 21.727], [5.546, 7.775, 23.684], [5.418, 6.27, 19.675], [2.575, 7.445, 18.508], [3.105, 4.278, 23.748], [4.254, 6.025, 23.317], [10.359, 5.921, 19.573], [5.505, 9.52, 21.724], [4.356, 8.047, 19.205], [2.343, 7.739, 16.53], [3.887, 2.763, 18.642], [0.261, 6.02, 21.734], [1.235, 5.906, 18.099], [0.296, 0.77, 23.687], [8.028, 9.522, 21.931], [0.374, 1.019, 13.072], [8.701, 6.976, 10.927], [6.097, 0.273, 15.402], [1.361, 4.165, 19.971], [4.422, 8.022, 12.044], [7.007, 9.257, 17.857], [8.611, 9.981, 11.934], [4.828, 9.194, 15.934], [8.756, 0.62, 14.59], [7.132, 4.536, 12.541], [2.395, 9.209, 12.997], [6.824, 2.478, 18.036], [5.468, 6.781, 15.489], [8.381, 4.619, 14.37], [10.037, 2.975, 14.902], [1.473, 2.078, 11.518], [1.894, 5.93, 15.03], [7.682, 0.678, 16.622]]}, "structure_after_r2SCAN": {"cell_angstrom": [10.5, 10.5, 29.0], "elements": "Si O Si O O Si Si O Si O O O O Si O Si O O O O Si O Si O O Si Si Si O O O O Si O O Si O O O Si O O O Si O Si O O O O O O O Si Si O O O O O O O Si Si Si O Si O O Si O O Hf Hf Hf Hf Hf O O O Hf Hf O Hf Hf O O O O O O Hf O O O O O O Hf Hf O Hf O O O O O O Hf O O O Hf O Hf O Hf Hf O O O O O Hf O Hf O O O O O Hf Hf O Hf Hf O O O O O O O O O Ca O O O O Bi Bi O O Ca O O Ca O Bi Ca Bi", "tags": "111100101001000000000101111000010101001010100010101100110001111111110011222122222111221121121212111112121112121222121121221212121221122121112122111111111111111111", "positions_angstrom": [[7.301, 4.798, 9.039], [5.251, 2.548, 11.9], [0.651, 2.468, 16.215], [0.099, 3.593, 10.797], [0.617, 8.298, 5.744], [5.634, 7.336, 8.424], [5.887, 4.055, 11.63], [6.863, 6.361, 8.874], [9.789, 7.376, 14.137], [8.092, 10.269, 7.82], [0.619, 5.64, 5.879], [5.033, 8.156, 9.637], [3.835, 1.949, 5.253], [0.667, 4.243, 6.709], [4.625, 6.351, 7.598], [8.202, 0.136, 6.225], [4.425, 3.103, 7.495], [7.179, 9.641, 5.413], [0.771, 4.534, 8.308], [8.822, 2.155, 8.454], [4.677, 1.736, 8.333], [6.291, 4.06, 10.016], [8.435, 2.931, 7.087], [1.689, 8.64, 10.026], [4.689, 5.192, 11.773], [10.285, 1.122, 14.262], [4.522, 1.232, 11.278], [1.352, 7.004, 6.339], [7.817, 1.752, 6.102], [5.42, 7.312, 5.252], [9.778, 3.491, 6.387], [9.701, 9.127, 10.106], [3.579, 0.453, 5.896], [0.587, 8.404, 14.345], [2.006, 3.444, 6.277], [5.511, 8.771, 11.052], [9.753, 10.49, 5.745], [1.272, 7.04, 7.973], [2.565, 6.573, 12.854], [5.799, 8.831, 5.818], [7.052, 8.433, 11.298], [2.869, 7.014, 5.791], [5.418, 10.378, 11.151], [7.788, 0.97, 8.868], [6.238, 1.427, 8.657], [0.658, 9.84, 6.241], [8.836, 5.018, 9.544], [2.009, 0.063, 5.687], [0.415, 6.223, 10.215], [0.725, 9.852, 7.85], [7.979, 0.752, 10.415], [9.209, 7.781, 12.686], [3.978, 0.544, 7.474], [3.627, 3.347, 6.099], [3.682, 6.459, 11.74], [0.914, 0.704, 10.066], [5.976, 8.555, 7.411], [4.214, 4.76, 5.5], [7.401, 4.099, 7.61], [9.836, 2.748, 17.188], [8.742, 7.58, 15.372], [3.969, 1.747, 9.801], [5.854, 5.183, 16.106], [1.671, 7.072, 9.564], [10.449, 4.705, 9.712], [1.774, 3.62, 15.914], [0.566, 9.761, 9.48], [7.162, 4.171, 15.84], [4.566, 9.791, 5.335], [4.319, 6.324, 5.995], [3.237, 0.699, 12.085], [3.012, 6.429, 10.206], [7.158, 3.923, 21.906], [9.745, 2.17, 23.005], [4.495, 9.172, 22.997], [8.035, 3.95, 17.837], [9.747, 9.169, 23.002], [8.598, 0.423, 23.43], [5.748, 5.67, 21.422], [3.027, 5.672, 21.617], [1.911, 3.923, 21.908], [2.883, 3.896, 17.691], [1.628, 1.97, 17.658], [10.716, 2.184, 19.276], [9.744, 5.668, 23.004], [5.789, 3.925, 23.381], [4.391, 4.469, 16.387], [9.456, 3.836, 19.465], [0.538, 7.424, 23.371], [3.031, 9.774, 14.88], [0.738, 0.81, 15.613], [1.911, 7.423, 21.901], [9.694, 7.518, 19.246], [8.597, 3.923, 23.432], [1.722, 0.499, 19.826], [0.538, 3.918, 23.378], [1.643, 7.373, 19.775], [4.527, 0.345, 19.805], [0.324, 9.27, 19.23], [8.693, 7.575, 17.371], [2.079, 9.296, 17.982], [7.16, 7.417, 21.902], [10.295, 5.848, 14.19], [3.024, 2.174, 21.621], [6.546, 5.626, 17.627], [4.701, 9.936, 17.5], [9.231, 5.616, 17.636], [0.5, 2.165, 21.422], [3.196, 0.545, 18.416], [8.279, 5.668, 21.611], [6.922, 7.454, 19.802], [5.745, 2.18, 21.421], [7.161, 0.422, 21.903], [3.024, 9.173, 21.609], [5.854, 2.001, 19.342], [5.787, 0.424, 23.37], [1.482, 9.148, 15.956], [5.893, 9.248, 19.207], [8.598, 7.415, 23.43], [9.775, 0.432, 19.126], [8.274, 2.174, 21.616], [3.348, 7.426, 23.428], [6.693, 3.961, 19.635], [4.495, 2.174, 23.007], [7.016, 0.394, 19.781], [1.909, 0.422, 21.903], [3.817, 5.354, 18.801], [3.348, 0.421, 23.428], [10.203, 8.908, 17.178], [0.497, 9.174, 21.417], [5.788, 7.423, 23.374], [5.638, 5.929, 19.384], [2.81, 7.116, 18.205], [3.347, 3.926, 23.438], [4.496, 5.673, 23.007], [10.619, 5.585, 19.263], [5.747, 9.168, 21.414], [4.557, 7.693, 18.998], [2.538, 7.451, 16.228], [4.126, 2.407, 18.341], [0.503, 5.668, 21.424], [1.482, 5.575, 17.765], [0.538, 0.417, 23.376], [8.271, 9.17, 21.62], [0.465, 0.699, 12.849], [8.742, 7.079, 10.674], [6.26, 0.03, 15.154], [1.614, 3.825, 19.66], [4.441, 7.97, 12.008], [7.186, 8.922, 17.575], [8.582, 9.94, 11.945], [4.99, 8.919, 15.565], [8.855, 0.444, 14.368], [7.172, 4.413, 12.459], [2.338, 9.125, 12.782], [7.043, 2.156, 17.725], [5.702, 6.486, 15.234], [8.592, 4.354, 14.104], [10.288, 2.718, 14.619], [1.521, 2.052, 11.496], [1.956, 5.672, 14.824], [7.835, 0.366, 16.421]]}, "run_times": ["melt and quench of 2 cells with the learned potential PET-MAD, 64 runs (162 atoms): 3,067 to 6,773 s each on 4 vCPUs (AMD EPYC, Intel Xeon).", "r²SCAN relaxation, 128 runs (162 atoms): 112 to 903 s each on 16 vCPUs (AMD EPYC, Intel Xeon).", "HSE06 single point, 4 runs (162 atoms): 463 to 796 s each on 16 vCPUs (AMD EPYC)."]}